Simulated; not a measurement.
{"material": "amorphous SiO₂/largely crystalline HfO₂ with an oxide layer of 50% Cs and 50% Te", "family": "dipole layers between amorphous silica and largely crystalline hafnia", "design": {"dopant": "Te", "codopant": "Cs", "share": 50}, "added_cations_1e14_per_cm2": {"Cs": 3.63, "Te": 3.63}, "method": "Learned potentials made this structure. NEP89 quenched the two films, and PET-MAD relaxed them, and then, with every mass set to 25 u, melted the middle of the stack at 5000 K, held it at 3200 K for 4.5 ps, cooled it to 1400 K in 9 ps and then to 100 K, and relaxed it. r²SCAN at 500 eV (PAW, Γ point, dipole correction) then relaxed it for up to 12 steps, towards 0.12 eV/Å. Atoms tagged 0 stayed where the potentials put them, and those tagged 2 moved as one body. The undoped stacks' and crystalline oxides' values were calculated beforehand in the DFT code, with the same PAW files. A threshold shift is the vacuum step of a blank, which is the same stack with a layer of HfO₂, less this stack's.", "check_against_measurements": "This method missed its check: for six elements, differences between mean shifts were 0.32 V off, where 0.25 was allowed and predicting no change gives 0.44. That supports a large change's direction, and not its size. The other quantities are unchecked. No measured shift was compared for Cs. No measured shift was compared for Te.", "limits": "There is no silicon channel, gate metal or fixed charge, and the layer was put at the interface by hand. The potentials have no explicit long-range electrostatics. PET-MAD's energies favour large dipoles more than r²SCAN's do, so it probably exaggerates differences between layers. The slab's free faces can set its gap. The melt's height is fixed by an assumed volume for each oxide, which the added thickness mostly repeats.", "note": "This is one small glass. Its step scatters from glass to glass by 0.6 to 1.2 V, depending on the layer, so only the mean of many is a prediction. A state's shares are as the DFT code divides it among the atoms, and another division would give other shares.", "zero_of_the_shifts": "The blank only adds HfO₂ to HfO₂, which should shift nothing, yet its vacuum step lies 0.26 ± 0.05 V from that of the stack with no layer, for an unknown cause. So the zero of these shifts is unsure by about that much, and those from the blank were mostly more negative than the measured ones.", "threshold_shift_of_all_cells_V": {"mean": -1.445, "standard_error": 0.093, "cells": 127, "mean_from_the_stack_with_no_layer": -1.183}, "r2SCAN": {"vacuum_step_hafnia_less_silica_eV": 0.55, "slab_gap_eV": 2.245, "highest_filled_state_shares": {"O": 0.93, "Si": 0.0, "Hf": 0.06, "Cs": 0.0, "Te": 0.01}, "lowest_empty_state_shares": {"O": 0.47, "Si": 0.04, "Hf": 0.0, "Cs": 0.0, "Te": 0.48}, "threshold_shift_V": -2.225, "largest_force_left_eV_per_angstrom": 0.397, "dopants": {"Cs": {"effective_coordination_number": 5.42, "oxygen_bond_angstrom": 3.087, "share_of_its_oxygens_on_Si": 0.24, "share_of_its_oxygens_on_Hf": 0.71}, "Te": {"effective_coordination_number": 3.68, "oxygen_bond_angstrom": 1.949, "share_of_its_oxygens_on_Si": 0.33, "share_of_its_oxygens_on_Hf": 0.6}}, "Si_O_Si_bridges": 45, "oxygens_on_one_Si": 6, "O_O_bonds": 0}, "structure_from_the_learned_potentials": {"cell_angstrom": [10.5, 10.5, 31.0], "elements": "O O O Si O O O Si Si Si O O O O Si O O O O O O O O O O Si Si O O O Si Si O Si O O Si O O O Si Si Si O Si O O Si O O O O O O O O Si O Si O O Si Si O Si O Si Si O Si O O O Hf O O Hf O O Hf O O O Hf O O Hf Hf Hf O O Hf Hf O O O Hf Hf O O O O O O O Hf O Hf Hf Hf O O O O O O O Hf O O Hf O O Hf O Hf O O O Hf Hf O Hf O O O O O O O O Hf Hf O O O Cs Te O O O Cs O Te Cs O Te O Cs O O Te", "tags": "100111011010110110000010100110101110001000001010011100100010110000110111221221111112122221112211212222122111121212221111221121111111212112222121111111111111111111", "positions_angstrom": [[9.426, 1.707, 12.991], [8.244, 7.063, 5.456], [1.873, 1.411, 7.275], [4.058, 4.776, 11.999], [3.524, 7.962, 12.111], [2.235, 6.365, 10.503], [1.326, 9.439, 7.544], [6.249, 6.648, 10.631], [9.636, 2.556, 9.885], [7.905, 9.722, 8.751], [8.394, 1.718, 10.607], [9.821, 8.393, 6.734], [7.088, 7.681, 11.646], [2.095, 9.771, 13.737], [4.308, 3.884, 6.664], [0.324, 10.254, 11.954], [5.674, 2.99, 10.531], [9.495, 9.501, 9.081], [7.973, 9.884, 5.541], [5.726, 4.216, 5.941], [7.394, 2.097, 5.808], [3.8, 10.243, 7.769], [1.68, 1.781, 13.032], [7.485, 3.846, 7.858], [7.257, 5.89, 9.606], [7.238, 3.66, 6.245], [0.405, 1.994, 7.024], [4.046, 1.134, 13.99], [5.377, 5.662, 11.606], [1.698, 5.361, 8.011], [4.177, 8.737, 10.87], [2.68, 9.256, 8.392], [3.401, 4.036, 10.71], [0.638, 9.185, 13.205], [0.389, 2.282, 10.876], [7.784, 0.582, 7.871], [1.443, 4.853, 6.481], [3.001, 4.612, 5.97], [4.562, 3.632, 13.063], [8.394, 4.509, 5.466], [8.338, 4.94, 8.715], [3.43, 1.327, 7.665], [1.965, 6.646, 8.95], [0.536, 7.417, 9.007], [6.821, 9.283, 11.501], [4.382, 4.26, 8.268], [9.236, 4.135, 9.799], [0.031, 8.687, 8.137], [7.431, 8.528, 7.713], [7.767, 10.214, 12.395], [2.992, 9.484, 10.03], [5.242, 9.682, 11.714], [0.649, 3.451, 6.388], [0.347, 5.81, 5.677], [6.976, 9.792, 9.998], [4.195, 2.248, 6.577], [9.213, 5.822, 5.992], [9.158, 5.789, 7.619], [8.088, 1.306, 12.165], [9.852, 1.128, 6.144], [0.992, 7.635, 12.606], [2.444, 0.808, 14.128], [8.248, 0.815, 6.317], [3.086, 7.684, 8.332], [8.273, 8.459, 6.298], [10.147, 2.132, 8.42], [2.302, 6.924, 12.019], [4.385, 3.326, 9.602], [3.798, 1.894, 9.137], [0.36, 1.363, 12.208], [2.903, 5.61, 12.813], [5.13, 7.688, 10.016], [9.278, 1.05, 23.268], [5.354, 9.886, 23.969], [10.397, 2.401, 21.409], [4.081, 2.744, 25.166], [5.554, 6.207, 23.656], [4.584, 8.194, 19.373], [7.31, 6.933, 22.579], [5.66, 6.273, 19.123], [4.424, 6.395, 17.535], [9.588, 7.972, 22.812], [6.163, 9.587, 17.611], [2.974, 7.769, 24.913], [2.447, 9.668, 21.435], [1.186, 4.42, 23.473], [5.448, 2.674, 23.626], [7.908, 1.007, 24.804], [0.516, 6.416, 23.456], [10.436, 10.114, 21.33], [10.043, 5.892, 21.5], [3.627, 0.872, 21.125], [2.734, 4.423, 24.776], [3.535, 9.724, 25.361], [9.122, 3.936, 23.069], [10.013, 9.067, 14.276], [0.116, 2.618, 23.733], [9.026, 0.87, 20.561], [6.153, 8.155, 24.458], [7.002, 5.994, 25.154], [3.94, 4.327, 23.131], [6.468, 4.392, 23.249], [5.211, 4.193, 19.389], [8.868, 9.528, 24.767], [1.28, 8.364, 24.003], [0.995, 9.517, 19.797], [1.559, 6.548, 17.603], [3.05, 7.785, 17.759], [9.335, 4.011, 21.064], [8.129, 7.628, 24.328], [7.991, 9.547, 21.07], [9.277, 2.677, 25.286], [10.236, 0.458, 18.989], [1.603, 2.753, 25.338], [1.704, 6.178, 25.217], [1.258, 0.761, 23.798], [2.475, 0.456, 19.388], [8.539, 7.482, 20.972], [4.835, 6.188, 21.21], [2.693, 2.572, 21.17], [10.365, 9.857, 23.205], [4.008, 7.797, 23.255], [10.147, 7.855, 19.717], [6.259, 9.621, 19.852], [6.292, 0.064, 25.544], [1.019, 6.152, 19.878], [2.581, 4.983, 19.735], [5.23, 2.594, 21.49], [3.886, 1.018, 17.174], [3.576, 7.95, 21.242], [3.838, 4.2, 21.039], [10.27, 4.522, 19.256], [8.04, 4.32, 24.652], [1.787, 1.197, 15.537], [6.571, 0.946, 23.24], [1.925, 6.703, 21.806], [5.026, 0.858, 19.655], [6.802, 2.759, 25.134], [9.432, 6.053, 24.664], [3.958, 0.948, 23.29], [4.159, 6.035, 25.175], [6.308, 2.452, 19.685], [2.833, 1.143, 24.937], [7.892, 5.353, 19.891], [7.46, 0.732, 19.251], [7.041, 7.72, 19.623], [10.361, 6.563, 15.382], [8.468, 4.882, 18.067], [6.935, 5.888, 17.491], [7.876, 2.628, 20.876], [7.64, 3.197, 18.109], [3.072, 4.099, 16.883], [3.9, 8.84, 16.096], [1.919, 0.917, 17.586], [5.864, 6.769, 14.917], [6.749, 2.007, 12.844], [5.076, 10.287, 16.29], [1.595, 9.544, 17.512], [8.922, 0.454, 16.35], [2.221, 7.872, 19.618], [5.125, 9.546, 21.634], [4.926, 1.931, 12.229]]}, "structure_after_r2SCAN": {"cell_angstrom": [10.5, 10.5, 31.0], "elements": "O O O Si O O O Si Si Si O O O O Si O O O O O O O O O O Si Si O O O Si Si O Si O O Si O O O Si Si Si O Si O O Si O O O O O O O O Si O Si O O Si Si O Si O Si Si O Si O O O Hf O O Hf O O Hf O O O Hf O O Hf Hf Hf O O Hf Hf O O O Hf Hf O O O O O O O Hf O Hf Hf Hf O O O O O O O Hf O O Hf O O Hf O Hf O O O Hf Hf O Hf O O O O O O O O Hf Hf O O O Cs Te O O O Cs O Te Cs O Te O Cs O O Te", "tags": "100111011010110110000010100110101110001000001010011100100010110000110111221221111112122221112211212222122111121212221111221121111111212112222121111111111111111111", "positions_angstrom": [[9.528, 1.677, 13.019], [8.244, 7.063, 5.456], [1.873, 1.411, 7.275], [4.144, 4.756, 12.01], [3.584, 7.892, 12.051], [2.23, 6.315, 10.484], [1.326, 9.439, 7.544], [6.282, 6.654, 10.618], [9.739, 2.567, 9.925], [7.905, 9.722, 8.751], [8.525, 1.693, 10.621], [9.821, 8.393, 6.734], [7.148, 7.679, 11.608], [2.322, 9.696, 13.689], [4.308, 3.884, 6.664], [0.504, 10.266, 11.972], [5.783, 3.0, 10.427], [9.495, 9.501, 9.081], [7.973, 9.884, 5.541], [5.726, 4.216, 5.941], [7.394, 2.097, 5.808], [3.8, 10.243, 7.769], [1.738, 1.714, 13.284], [7.485, 3.846, 7.858], [7.298, 5.906, 9.589], [7.238, 3.66, 6.245], [0.405, 1.994, 7.024], [4.28, 1.104, 13.858], [5.434, 5.657, 11.575], [1.698, 5.361, 8.011], [4.22, 8.724, 10.856], [2.68, 9.256, 8.392], [3.485, 3.997, 10.728], [0.826, 9.166, 13.209], [0.497, 2.307, 10.945], [7.784, 0.582, 7.871], [1.443, 4.853, 6.481], [3.001, 4.612, 5.97], [4.7, 3.607, 13.033], [8.394, 4.509, 5.466], [8.338, 4.94, 8.715], [3.43, 1.327, 7.665], [1.965, 6.646, 8.95], [0.536, 7.417, 9.007], [6.859, 9.276, 11.502], [4.382, 4.26, 8.268], [9.281, 4.136, 9.778], [0.031, 8.687, 8.137], [7.431, 8.528, 7.713], [7.856, 10.186, 12.366], [3.024, 9.478, 10.023], [5.281, 9.659, 11.714], [0.649, 3.451, 6.388], [0.347, 5.81, 5.677], [6.99, 9.816, 10.0], [4.195, 2.248, 6.577], [9.213, 5.822, 5.992], [9.158, 5.789, 7.619], [8.202, 1.275, 12.171], [9.852, 1.128, 6.144], [1.067, 7.637, 12.558], [2.722, 0.69, 14.203], [8.248, 0.815, 6.317], [3.086, 7.684, 8.332], [8.273, 8.459, 6.298], [10.147, 2.132, 8.42], [2.352, 6.869, 12.008], [4.451, 3.31, 9.596], [3.798, 1.894, 9.137], [0.503, 1.36, 12.291], [2.96, 5.563, 12.786], [5.181, 7.697, 9.976], [11.308, 0.896, 23.269], [7.384, 9.732, 23.97], [12.297, 2.241, 21.222], [6.11, 2.59, 25.168], [7.583, 6.053, 23.657], [6.549, 8.027, 19.313], [9.31, 6.776, 22.57], [7.606, 6.111, 19.077], [6.279, 6.15, 17.543], [11.592, 7.834, 22.791], [7.832, 9.645, 17.434], [5.004, 7.615, 24.914], [4.429, 9.486, 21.461], [3.216, 4.266, 23.474], [7.477, 2.52, 23.627], [9.937, 0.853, 24.805], [2.546, 6.262, 23.457], [12.382, 10.018, 21.312], [12.015, 5.714, 21.504], [5.564, 0.753, 21.147], [4.763, 4.269, 24.777], [5.564, 9.57, 25.362], [11.15, 3.749, 23.062], [10.24, 9.134, 14.326], [2.145, 2.464, 23.734], [10.951, 0.726, 20.517], [8.183, 8.001, 24.459], [9.032, 5.84, 25.155], [5.97, 4.173, 23.132], [8.498, 4.238, 23.25], [7.164, 4.046, 19.414], [10.898, 9.374, 24.768], [3.309, 8.21, 24.004], [3.039, 9.304, 19.903], [3.372, 6.41, 17.696], [4.937, 7.563, 17.759], [11.22, 3.854, 21.065], [10.158, 7.474, 24.329], [9.914, 9.408, 21.016], [11.306, 2.523, 25.287], [12.192, 0.278, 18.855], [3.632, 2.599, 25.339], [3.734, 6.024, 25.218], [3.288, 0.607, 23.799], [4.264, 0.472, 19.479], [10.474, 7.343, 20.963], [6.815, 6.036, 21.161], [4.641, 2.435, 21.36], [12.395, 9.703, 23.206], [6.037, 7.643, 23.256], [12.127, 7.726, 19.793], [8.164, 9.478, 19.78], [8.321, -0.09, 25.545], [2.978, 5.953, 19.908], [4.472, 4.718, 19.752], [7.177, 2.422, 21.478], [5.363, 0.814, 16.878], [5.603, 7.767, 21.252], [5.789, 4.047, 21.061], [12.165, 4.377, 19.23], [10.07, 4.166, 24.652], [2.438, 0.868, 15.747], [8.601, 0.792, 23.241], [3.953, 6.509, 21.841], [6.91, 0.727, 19.61], [8.831, 2.605, 25.135], [11.462, 5.899, 24.665], [5.987, 0.794, 23.291], [6.188, 5.881, 25.176], [8.216, 2.302, 19.68], [4.863, 0.989, 24.938], [9.854, 5.254, 19.877], [9.387, 0.578, 19.177], [9.035, 7.61, 19.5], [11.367, 8.052, 16.904], [10.46, 4.754, 18.064], [8.888, 5.727, 17.486], [9.771, 2.436, 20.898], [9.618, 3.101, 18.186], [4.57, 3.957, 16.787], [5.673, 8.539, 16.029], [3.413, 0.786, 17.764], [7.937, 6.739, 14.989], [6.868, 1.999, 12.802], [6.634, 10.142, 16.126], [3.493, 9.364, 17.701], [10.004, 1.082, 16.174], [4.212, 7.655, 19.674], [7.101, 9.388, 21.578], [5.043, 1.912, 12.211]]}, "run_times": ["melt and quench of 2 cells with the learned potential PET-MAD, 64 runs (162 atoms): 2,031 to 5,428 s each on 4 vCPUs (AMD EPYC, Intel Xeon).", "r²SCAN relaxation, 127 runs (162 atoms): 138 to 1,164 s each on 16 vCPUs (AMD EPYC, Intel Xeon).", "HSE06 single point, 4 runs (162 atoms): 661 to 1,314 s each on 16 vCPUs (AMD EPYC, Intel Xeon)."]}